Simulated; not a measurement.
{"property": "capture of carriers at a defect's level", "host": "In₀.₅Ga₀.₅As, with In and Ga in alternate (001) planes (the real alloy is mostly random)", "formula": "InGaAs2", "space_group": "P-4m2", "defect": "Rh on a site of Ga", "symbol": "Rh_Ga", "level": "(+1/0)", "series": ["Capture at the levels of Rh_Ga in In₀.₅Ga₀.₅As, with In and Ga in alternate (001) planes (the real alloy is mostly random)", "Capture at the (+1/0) level of Rh_Ga in In₀.₅Ga₀.₅As, with In and Ga in alternate (001) planes (the real alloy is mostly random), alone and with a neighbouring defect", "Capture at the (+1/0) level of defects on a site of Ga in In₀.₅Ga₀.₅As, with In and Ga in alternate (001) planes (the real alloy is mostly random)", "Capture at the (+1/0) level of Rh on a cation's site, in several hosts"], "method": "Every value is calculated by DFT, and not measured, in our plane-wave PAW DFT code. Each is under its method's name: the screened hybrid HSE06; DD-r²SCAN, which is r²SCAN with a share of 1/ε∞ = 0.086 of unscreened exact exchange; the middle-range hybrid HISS; or plain r²SCAN, whose gap is too narrow. The cell has 216 sites, on r²SCAN's lattice, with one mean-value k-point and smooth cutoffs centred on 360 eV (HSE06 and HISS) and 450 eV (DD-r²SCAN and r²SCAN). The defect's runs and the band edges take large frozen cores for As. Each charge's start came from a search of many sites, shapes and spins in r²SCAN and HSE06. HSE06 relaxed those starts. To find two states that a downhill path joins, one charge's structure is then given the other charge and relaxed. Each method relaxed both states at those spins, and followed each along the line through the minima, with closed shells kept unpolarised. Lower electronic states were searched for at both minima's structures, and not at the other points. The points take a looser SCF tolerance than the default, which moved a test's energy by under 0.2 meV. Where the carrier leaves its orbital on the defect, the difference of the two curves is extended as a straight line. Levels have Kumagai and Oba's correction (Phys. Rev. B 89, 195205), and count from that method's own band edges. The ions beyond the cell are added, as a second vibration that a point charge displaces, to the relaxation energies, Huang–Rhys factors, light, barriers and cross-sections. Cross-sections follow Alkauskas, Yan and Van de Walle (Phys. Rev. B 90, 075202), on each method's anharmonic curves. All take HSE06's electron–phonon coupling with the bands within 26 meV of the edge, uncorrected for the cell's charge, and a point charge's Sommerfeld factor at HSE06's harmonic mean mass. That analysis is by our own code. There is no spin–orbit coupling, dispersion term, vibrational entropy or narrowing of the gap by vibrations.", "lab_check": {"result": "This kind missed most of the marks that were set before it was compared with measurements. Only its levels passed. The figures are HSE06's, mostly for Si, Ge and GaN, and no gate oxide or silicon nitride was checked.", "levels": "Passed in HSE06 and DD-r²SCAN, and missed in the other two. 55 of 57 were found, and missed by 0.13 eV on average (10% of the gap), and by up to 0.67. DD-r²SCAN's missed by 0.13, HISS's by 0.18 and r²SCAN's by 0.28. Differences within a host missed by 0.14 eV, which is 90% of their mean size, though those over 0.2 eV had the right sign in 93% of pairs. The only three in oxides (Ga₂O₃ and ZnO) were all about 0.4 eV too shallow (34 to 71% of their depth). HSE06's gaps of GaN and AlN are 8% too narrow, and the other hybrids' 5 to 16% too wide. Oxides' gaps may be further off.", "relaxation_energies": "Missed. 20 were too large by 0.17 eV on average (53% of the measured mean), as an offset and not a factor, and the other hybrids' were larger still. In GaN about 0.07 eV of that comes from how the measured ones are defined. Changes within a host were good to 28%, and those over 0.1 eV had the right sign in 96% of pairs. Ten phonon energies were 37% too low, largely as they leave out the ions beyond the cell.", "light": "Missed. All 16 energies were too low, by 0.45 eV on average (17%; DD-r²SCAN's missed by 12% and HISS's by 11%) and by up to 1.3 in ZnO, though changes over 0.2 eV within a host all had the right sign. Ten widths in GaN were within 11% on average, but their order was unreliable.", "cross_sections": "Missed badly. 30 of 44 got a value. The 16 that release under three times their relaxation energy were off by a median factor of 10, and by up to 10⁵. The other 14 were off by a median factor of about 6,000, and by up to 10¹⁰ or more, nearly all too low, as were all 7 at attractive centres.", "barriers": "Missed. The cross-sections' own had a value for only 11, which missed by 0.02 eV on average, or as much as their size. Of the 16 classical barriers on the curves, 8 were under 0.1 eV, and the rest were 0.12 to 2.3 eV. So a high barrier or a small cross-section here doesn't show that the real capture is slow."}, "known_error": "A random sample, of 69 levels of 25 defects, was repeated in HSE06 in a cell about twice as large, at one k-point. In gaps over 2 eV the levels moved by 0.3% of the gap on average, the relaxation energies by 1.5% of their mean and the barriers by 5% of theirs. In narrower gaps those were 1.3%, 7% and 27%, the last mostly in a few cases. Cross-sections typically moved under twofold, but at worst by over 10⁵ (in Ge). By the later, fuller set of those repeats, about one in nine distances between the minima, and one in seven Huang–Rhys factors, moved by 10% or more. Searching 26 crossings in all coordinates changed their barriers by about 20% of their mean, and lowered 5 by over 0.1 eV. In a small cell, VASP's HSE06 repeated 172 sums of the two relaxation energies to 0.3% of their mean in the wider gaps, and to 0.5% in the narrower. In one more it ended in another electronic state, and was 55% higher. A barrier that rests on an extended curve is rough. Searching 47 defects again, with three times the random moves, found a state that was over 0.1 eV lower at 5 of their 154 stable charges (3%), all in oxides.", "definitions": "Q is the mass-weighted distance along the straight line from the higher charge's minimum (x = 0) to the lower's (x = 1). A charge's relaxation energy is its energy at the other's structure above its own minimum. Its phonon energy is from the cell's curvature along Q about that minimum, and its Huang–Rhys factor counts the phonons in its relaxation. A barrier on the curves is the least classical energy at which the two states meet, with the carrier at its band's edge. Tunnelling or a crossing off the line can make a real activation energy far lower, and a repulsive centre's field adds to it. Marcus's is (released − λ)²/4λ, for the mean relaxation energy λ, where the two are within twofold. A capture is inverted if it releases more than the final charge's relaxation energy. Light's energies are vertical ones, between the level and that band's edge. They're given where they lie in the gap and both charges keep the carrier on the defect, and don't show that it glows. A width is at half height, for a Gaussian. It takes one vibration along the line for all those in the cell, and so is narrower than they would give wherever soft and stiff ones both take part. A cross-section is for direct capture by many phonons alone, into one final structure, and is the coefficient over √(3kT/m), with the density-of-states mass. It leaves out capture through excited or hydrogen-like states, other vibrations, Auger capture and light, so a real one can be far larger. The carrier is taken to be in its band, though many oxides trap holes by themselves. A host's atom between the sites, with an empty site beside it, has sometimes just swung aside by about 1 Å, with its bonds whole. A small v is a vacancy.", "notes_with_values_in_HSE06_unless_they_name_another_method": ["Some of these results are doubtful; see the notes after them."], "band_gap_eV": {"HSE06": 0.63, "DD-r²SCAN": 0.65, "HISS": 0.95, "r²SCAN": 0.3}, "level_above_valence_band_eV": {"HSE06": 0.24, "DD-r²SCAN": 0.28, "HISS": 0.18, "r²SCAN": 0.2}, "distance_between_the_minima_u½Å": {"HSE06": 2.81, "DD-r²SCAN": 2.51, "HISS": 2.74, "r²SCAN": 2.38}, "longest_move_of_an_atom_Å": {"HSE06": 0.12, "DD-r²SCAN": 0.11, "HISS": 0.12, "r²SCAN": 0.1}, "part_of_each_relaxation_energy_from_ions_beyond_the_cell_eV": 0.02, "states": [{"charge": 1, "net_spin_μB": 1, "structure_in_HSE06": "One Rh lies on a 4-fold site of Ga, with 4 As at 2.39 to 2.40 Å.", "relaxation_energy_eV": {"HSE06": 0.13, "DD-r²SCAN": 0.12, "HISS": 0.15, "r²SCAN": 0.1}, "phonon_energy_meV": {"HSE06": 11, "DD-r²SCAN": 12, "HISS": 13, "r²SCAN": 11}, "Huang_Rhys_factor": {"HSE06": 11.0, "DD-r²SCAN": 9.1, "HISS": 11.0, "r²SCAN": 7.7}}, {"charge": 0, "net_spin_μB": 2, "structure_in_HSE06": "One Rh lies on a 4-fold site of Ga, with 4 As at 2.41 to 2.43 Å.", "relaxation_energy_eV": {"HSE06": 0.15, "DD-r²SCAN": 0.13, "HISS": 0.18, "r²SCAN": 0.11}, "phonon_energy_meV": {"HSE06": 12, "DD-r²SCAN": 12, "HISS": 14, "r²SCAN": 12}, "Huang_Rhys_factor": {"HSE06": 11.0, "DD-r²SCAN": 9.6, "HISS": 12.0, "r²SCAN": 8.2}}], "electron_capture": {"reaction": "Rh_Ga(+1) + e⁻ → Rh_Ga(0)", "centre": "attractive", "energy_released_eV": {"HSE06": 0.39, "DD-r²SCAN": 0.38, "HISS": 0.76, "r²SCAN": 0.1}, "barrier_rests_on_an_extended_curve_in": "HISS", "barrier_on_the_curves_eV": {"HSE06": 0.11, "DD-r²SCAN": 0.11, "HISS": 0.48, "r²SCAN": 0.0}, "Marcus's_barrier_eV": {"HSE06": 0.11, "DD-r²SCAN": 0.13, "HISS": 0.54, "r²SCAN": 0.0}, "emitted_light_eV": {"HSE06": 0.25, "DD-r²SCAN": 0.25, "HISS": 0.58}, "its_width_at_0_K_eV": {"HSE06": 0.11, "DD-r²SCAN": 0.1, "HISS": 0.12}, "absorbed_light_that_frees_the_carrier_eV": {"HSE06": 0.53, "DD-r²SCAN": 0.49, "HISS": 0.92, "r²SCAN": 0.2}, "doubts_on_the_cross_section": "The coupling along the line is very weak, as it is where symmetry forbids it, so other vibrations, or a band just past the edge, may carry the capture. With the coupling at Rh_Ga(+1) instead, HSE06 gives 1.2e-19 cm². An attractive centre often captures much faster through its hydrogen-like states.", "direct_multiphonon_cross_section_at_300_K_cm²": {"HSE06": 8e-22, "DD-r²SCAN": 5.9e-22, "HISS": "under 1e-24", "r²SCAN": 9.1e-21}, "in_HSE06": {"coupling_eV_per_u½Å": 0.0, "coupling_taken_at": "Rh_Ga(0)", "Sommerfeld_factor_at_300_K": 2.6, "coefficient_at_300_K_cm³_per_s": 4.8e-14, "cross_section_cm²": {"150 K": 1.4e-22, "450 K": 1.5e-21}, "its_activation_energy_near_300_K_eV": 0.05}}, "hole_capture": {"reaction": "Rh_Ga(0) + h⁺ → Rh_Ga(+1)", "centre": "neutral", "energy_released_eV": {"HSE06": 0.24, "DD-r²SCAN": 0.28, "HISS": 0.18, "r²SCAN": 0.2}, "barrier_rests_on_an_extended_curve_in": "HSE06, DD-r²SCAN, HISS and r²SCAN", "barrier_on_the_curves_eV": {"HSE06": 0.02, "DD-r²SCAN": 0.07, "HISS": 0.0, "r²SCAN": 0.03}, "Marcus's_barrier_eV": {"HSE06": 0.02, "DD-r²SCAN": 0.05, "HISS": 0.0, "r²SCAN": 0.02}, "emitted_light_eV": {"HSE06": 0.1, "DD-r²SCAN": 0.16, "r²SCAN": 0.1}, "its_width_at_0_K_eV": {"DD-r²SCAN": 0.09}, "absorbed_light_that_frees_the_carrier_eV": {"HSE06": 0.38, "DD-r²SCAN": 0.41, "HISS": 0.36}, "direct_multiphonon_cross_section_at_300_K_cm²": {"HSE06": 3.6e-14, "DD-r²SCAN": 9.7e-15, "HISS": 5e-14, "r²SCAN": 2.8e-14}, "its_range_among_the_hybrids_in_decades": 0.7, "in_HSE06": {"coupling_eV_per_u½Å": 0.02, "coupling_taken_at": "Rh_Ga(+1)", "Sommerfeld_factor_at_300_K": 1.0, "coefficient_at_300_K_cm³_per_s": 6.2e-07, "cross_section_cm²": {"150 K": 3.3e-14, "450 K": 3.2e-14}, "its_activation_energy_near_300_K_eV": 0.0}}, "agreement_between_methods": {"the_level_lies": {"in the gap's lower half": "HSE06, DD-r²SCAN and HISS", "in the gap's upper half": "r²SCAN"}, "the_lower_barrier_on_the_curves_is": {"the hole's": "HSE06 and HISS", "neither, within 0.05 eV or both too high": "DD-r²SCAN and r²SCAN"}, "the_electron's_capture_is": {"inverted": "HSE06, DD-r²SCAN and HISS", "not inverted": "r²SCAN"}, "the_hole's_capture_is": {"inverted": "HSE06, DD-r²SCAN, HISS and r²SCAN"}, "range_of_λ_among_the_hybrids_as_percent_of_its_mean": 30}, "atoms_in_HSE06": {"orbital_that_takes_the_carrier": "By Löwdin's projections at x = 0.5 and one k-point, which can make like atoms differ, it has 24% on Rh1 (mostly d), 14% on As2 (mostly p) and 14% on As3 (mostly p), and 11% on the half of the atoms that is furthest from the defect.", "bonds_and_near_distances_that_change_most_Å_from_+1_to_0": ["Ga2–As3 2.540 → 2.474", "As2–Ga1 2.539 → 2.474", "As4–Rh1 2.400 → 2.431", "As2–Rh1 2.391 → 2.419", "As3–Rh1 2.391 → 2.419", "In1–As4 2.662 → 2.635"], "columns": "atom | place at x = 0, in Å from the defect's middle | move to x = 1, in Å | moments at x = 0 and 1, in μB | Bader charges likewise", "nearest_atoms": ["Rh1 | 0.00 0.00 0.00 | 0.00 0.00 -0.10 | 0.42 0.95 | -0.11 -0.04", "As1 | 0.00 -2.09 1.16 | 0.00 0.03 0.00 | 0.08 0.09 | -0.56 -0.57", "As2 | -1.97 0.00 -1.36 | -0.12 0.00 0.03 | 0.03 0.11 | -0.50 -0.60", "As3 | 1.97 0.00 -1.36 | 0.12 0.00 0.03 | 0.03 0.11 | -0.50 -0.60", "As4 | 0.00 2.09 1.17 | 0.00 -0.02 0.00 | 0.12 0.12 | -0.59 -0.62", "In1 | 2.06 2.09 2.86 | -0.01 0.00 -0.03 | 0.00 0.02 | 0.82 0.82", "Ga1 | -4.14 0.01 -0.04 | -0.07 0.00 -0.03 | 0.00 0.03 | 0.80 0.81", "Ga2 | 4.14 0.01 -0.04 | 0.07 0.00 -0.03 | 0.00 0.03 | 0.80 0.81"]}, "curves_in_HSE06": {"columns": "x | Q in u½Å | the cell's energy in eV above its own minimum, of Rh_Ga(+1) | of Rh_Ga(0). Brackets mark a point that the curve leaves out, as one charge's electrons are changing their state there or before it, and a dash one that wasn't obtained.", "points": ["-4.67 | -13.15 | 2.575 | –", "-3.39 | -9.55 | 1.391 | –", "-2.22 | -6.24 | 0.600 | (1.115)", "-1.08 | -3.04 | 0.143 | 0.537", "0.00 | 0.00 | 0.000 | 0.129", "0.25 | 0.70 | 0.007 | 0.073", "0.50 | 1.41 | 0.029 | 0.033", "0.75 | 2.11 | 0.066 | 0.008", "1.00 | 2.81 | 0.116 | 0.000", "2.02 | 5.69 | (0.440) | 0.148", "3.04 | 8.56 | (0.956) | 0.611", "4.07 | 11.46 | – | 1.361", "5.37 | 15.10 | – | 2.689"]}, "host_crystal": {"primitive_cell_Å": ["4.1530 0.0000 0.0000", "0.0000 4.1530 0.0000", "0.0000 0.0000 5.9224"], "supercell_matrix": [[3, -3, 0], [3, 3, 0], [0, 0, 3]], "nearest_image_Å": 17.6, "means_over_directions_in_HSE06": {"optical_permittivity": 11.64, "static_permittivity": 14.2, "mean_longitudinal_optical_phonon_meV": 32}, "masses_of_one_band_and_valley_in_HSE06": {"electron": {"density_of_states": 0.037, "harmonic_mean": 0.037}, "hole": {"density_of_states": 0.45, "harmonic_mean": 0.088}}}, "notes_on_the_results": {"notes_with_values_in_HSE06_unless_they_name_another_method": ["In the search for starts Rh_Ga(0) had another spin within 0.1 eV, so its spin is undecided.", "In this host bonds that should be equal can come out slightly unequal. "]}, "run_times": ["HSE06 relaxation and search for lower electronic states in our DFT code, 3 runs (216 atoms): 45 to 59 s each on one H100.", "HSE06 in our DFT code: both charges' relaxations, the points of both curves, and the searches for lower electronic states (216 atoms): 512 s on one H100.", "HSE06 relaxation of the perfect supercell, and band edges in the primitive cell, in our DFT code (216 atoms): 20 s on one H100.", "HSE06 electron–phonon couplings with the band edges in our DFT code (216 atoms): 399 s on one H100.", "DD-r²SCAN in our DFT code: both charges' relaxations, the points of both curves, and the searches for lower electronic states (216 atoms): 670 s on one H100.", "DD-r²SCAN relaxation of the perfect supercell, and band edges in the primitive cell, in our DFT code (216 atoms): 20 s on one H100.", "HISS in our DFT code: both charges' relaxations, the points of both curves, and the searches for lower electronic states (216 atoms): 586 s on one H100.", "HISS relaxation of the perfect supercell, and band edges in the primitive cell, in our DFT code (216 atoms): 32 s on one H100.", "r²SCAN in our DFT code: both charges' relaxations, the points of both curves, and the searches for lower electronic states (216 atoms): 4,249 s on 32 vCPUs (AMD EPYC 9755).", "r²SCAN relaxation of the perfect supercell, and band edges in the primitive cell, in our DFT code (216 atoms): 93 s on 32 vCPUs (AMD EPYC 9755)."]}